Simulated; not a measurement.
{"formula": "TcOCl2", "space_group": "Immm", "property": "one free layer's structure and bands, and the energy to peel it off the crystal", "method": {"name": "r²SCAN+rVV10", "program": "dft", "known_error": "Layers with moments or a Hubbard U are all but untested against measurement, and in our tests of r²SCAN+rVV10 on others its exfoliation energies lay within the wide scatter of measurements for three crystals and 35% under the one measurement for a fourth, and of gapless layers only graphene has been compared, whose work function it put 0.3 eV too low."}, "notes": ["The layer's values leave out spin–orbit coupling.", "The free layer keeps the order of spins that it has within the crystal, and no other was tried.", "Without a Hubbard U, r²SCAN can turn an insulating oxide or halide with moments into a metal, so the real layer may have a gap.", "The shortest contact between the crystal's layers is Cl–Cl.", "The layer was relaxed with about 14 Å of vacuum between its images, keeping its symmetry, and wasn't tested for distortions or unstable vibrations. Its cell is converged to about 0.3% by its stress, with any steps made between relaxations in fixed cells.", "The space group and the ground state are the bulk crystal's, as are the sizes of the errors in the later notes, though their warnings about the method hold for the layer too.", "The remaining notes are on the crystal's structure and ground state.", "Without a U, r²SCAN+rVV10 can turn an insulating oxide or halide with moments into a metal.", "r²SCAN+rVV10 can give a metal moments that are too large, or that the real one lacks, and can choose the wrong order."], "values": {"exfoliation_energy_meV_per_Å2": 16.6, "exfoliation_energy_meV_per_atom": 52, "layer_band_gap_eV": 0.0, "layer_states_at_fermi_level_per_eV_per_atom": 0.39, "layer_work_function_eV": 5.7, "layer_magnetic_order": "antiferromagnetic", "layer_thickness_between_outermost_nuclei_Å": 3.47, "layer_strain_when_freed_percent": {"least": -0.6, "greatest": 0.0}, "layer_spacing_in_the_crystal_Å": 5.98, "shortest_contact_between_layers_Å": 3.55}, "structure": {"free_layer": {"layer_group_in_its_standard_setting": "pmmm", "cell": {"a": 3.354, "b": 14.727, "gamma": 90.0}, "columns": ["element", "x", "y", "height_Å", "moment_within_its_sphere_μB"], "atoms": [["Tc", 0.0, 0.0, 0.0, -0.51], ["Tc", 0.0, 0.25, 0.0, 0.51], ["Tc", 0.0, 0.5, 0.0, 0.51], ["Tc", 0.0, 0.75, 0.0, -0.51], ["O", 0.0, 0.125, 0.0, 0.0], ["O", 0.0, 0.375, 0.0, -0.04], ["O", 0.0, 0.625, 0.0, 0.0], ["O", 0.0, 0.875, 0.0, 0.04], ["Cl", 0.5, 0.0, -1.737, -0.02], ["Cl", 0.5, 0.25, -1.737, 0.02], ["Cl", 0.5, 0.5, -1.737, 0.02], ["Cl", 0.5, 0.75, -1.737, -0.02], ["Cl", 0.5, 0.0, 1.737, -0.02], ["Cl", 0.5, 0.25, 1.737, 0.02], ["Cl", 0.5, 0.5, 1.737, 0.02], ["Cl", 0.5, 0.75, 1.737, -0.02]], "relaxed_in": "r²SCAN+rVV10"}, "bulk_crystal": {"cell": {"a": 3.373, "b": 3.682, "c": 11.955}, "sites": [["Tc", "2a", 0, 0, 0], ["O", "2d", 0.5, 0, 0.5], ["Cl", "4j", 0.5, 0, 0.1445]], "relaxed_in": "r²SCAN+rVV10", "starting_structure": "a calculated one from the Alexandria database"}}, "ground_state": {"method": "r²SCAN+rVV10", "program": "dft", "energy_above_hull_meV_per_atom": 76, "magnetic_order": "antiferromagnetic"}, "notes_on_the_results": {"notes": ["The cell given is the layer's magnetic one, with 4 times the area of its chemical cell."]}, "run_times": {"this_property": ["r²SCAN+rVV10 single point, 5 runs (16 atoms, spin-polarised): from 20 s (68 k-points, cell with vacuum) to 83 s (748 k-points) on 16 vCPUs (AMD EPYC), summing to 4.5 min.", "r²SCAN+rVV10 relaxation in a fixed cell, 4 runs (16 atoms, 68 k-points, spin-polarised, cell with vacuum, 4 steps): 27 to 55 s each on 16 vCPUs, summing to 2.4 min.", "r²SCAN+rVV10 single point with band energies (16 atoms, 68 k-points, bands at 90 k-points, spin-polarised, cell with vacuum): 34 s on 16 vCPUs (AMD EPYC).", "Together these used 2.0 vCPU-hours."]}}